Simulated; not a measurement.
{"formula": "Ca2Fe2O5", "space_group": "Pnma", "property": "electric field gradients and quadrupole couplings", "method": {"name": "r²SCAN+U (U = 2.5 eV on Fe)", "program": "dft", "known_error": "In our tests on 74 crystals, none a known magnet or with a U, 83 quadrupole couplings lay typically 10% from the measured ones, but small ones can be far off, and in four salts with nearly degenerate d orbitals Fe's Mössbauer splittings were mostly 1.6 to 3 times too large."}, "notes": ["The gradients are for atoms at rest. Vzz is the tensor's principal value of largest size. A coupling is the size of eQVzz/h, for the isotope's tabulated quadrupole moment Q (Stone, IAEA, INDC(NDS)-0833, 2021). A site's number counts its element's sites in the structure's order.", "The gradients are those of the magnetic state, whose order, uneven filling of the orbitals or slight distortion can give a site a gradient or an asymmetry that the structure's symmetry forbids. Where it makes a site's atoms differ, the largest is given. An NQR line leaves out the hyperfine field of that order, which would split it.", "The remaining notes are on the crystal's structure and ground state.", "In our tests on oxides, the gap in r²SCAN with a U missed measured ones by 0.5 eV on average, and was about as often too wide as too narrow.", "r²SCAN+U can choose the wrong magnetic order, or give one to a crystal that really has none."], "values": {"sites": {"Ca": {"Vzz_1e21_V_per_m2": 2.91, "asymmetry": 0.45, "isotope": "43Ca", "quadrupole_coupling_size_MHz": 2.88, "highest_NQR_line_MHz": 0.603}, "Fe1": {"Vzz_1e21_V_per_m2": 7.09, "asymmetry": 0.26}, "Fe2": {"Vzz_1e21_V_per_m2": -7.01, "asymmetry": 0.32}, "O1": {"Vzz_1e21_V_per_m2": 4.43, "asymmetry": 0.68, "Vzz_axis": "at 25° to its shortest bond (to Fe)", "isotope": "17O", "quadrupole_coupling_size_MHz": 2.74, "highest_NQR_line_MHz": 0.765}, "O2": {"Vzz_1e21_V_per_m2": 4.59, "asymmetry": 0.31, "Vzz_axis": "along b", "isotope": "17O", "quadrupole_coupling_size_MHz": 2.84, "highest_NQR_line_MHz": 0.837}, "O3": {"Vzz_1e21_V_per_m2": 4.6, "asymmetry": 0.18, "Vzz_axis": "towards a neighbouring Fe", "isotope": "17O", "quadrupole_coupling_size_MHz": 2.85, "highest_NQR_line_MHz": 0.85}}}, "structure": {"cell": {"a": 5.449, "b": 14.69, "c": 5.594}, "sites": [["Ca", "8d", 0.0282, 0.1083, 0.4785], ["Fe", "4a", 0, 0, 0], ["Fe", "4c", 0.054, 0.25, 0.9361], ["O", "4c", 0.4002, 0.25, 0.8723], ["O", "8d", 0.0299, 0.6406, 0.9229], ["O", "8d", 0.2285, 0.5179, 0.2714]], "relaxed_in": "r²SCAN+U (U = 2.5 eV on Fe)", "starting_structure": "a measured one from the Crystallography Open Database"}, "ground_state": {"method": "r²SCAN+U", "program": "dft", "energy_above_hull_meV_per_atom": 0, "magnetic_order": "antiferromagnetic"}, "notes_on_the_results": {"notes": ["By Löwdin's projections, O1's p orbital along the axis of Vzz holds 1.66 electrons, and the two across it 1.75 each on average; O2's p orbital along the axis of Vzz holds 1.65 electrons, and the two across it 1.74 each on average; O3's p orbital along the axis of Vzz holds 1.66 electrons, and the two across it 1.74 each on average. These counts move charge from anions to cations, so they compare only between sites with like neighbours, and to about 0.03 electron. In our tests an imbalance of under 0.2 electron followed the gradient poorly."]}, "run_times": {"this_property": ["r²SCAN+U single point with electric field gradients (36 atoms, 100 k-points, spin-polarised): 54 s on 16 vCPUs (AMD EPYC).", "r²SCAN+U single point (36 atoms, 100 k-points, spin-polarised): 64 s on 16 vCPUs (AMD EPYC).", "Together these used 31 vCPU-minutes."]}}